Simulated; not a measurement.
{"formula": "Cs2PoF6", "space_group": "P-3m1", "property": "electric field gradients and quadrupole couplings", "method": {"name": "r²SCAN", "program": "dft", "known_error": "In our tests on 74 crystals, 83 quadrupole couplings of various elements lay typically 10% from the measured ones, and within 25% four times in five, though small ones can be far off."}, "notes": ["The gradients are for atoms at rest. Vzz is the tensor's principal value of largest size. A coupling is the size of eQVzz/h, for the isotope's tabulated quadrupole moment Q (Stone, IAEA, INDC(NDS)-0833, 2021).", "Spin–orbit coupling is left out, which can move the gradients at and beside Po. In our tests it moved some heavy elements' by next to nothing, and Bi's in Bi₂Se₃ by over half.", "We haven't compared a gradient at Po with measurement, so the known error doesn't cover it.", "The remaining notes are on the crystal's structure and ground state.", "Nearly all the compounds of Po from which the hull is built are copies of like elements' compounds, so a missing competing phase is likelier than usual.", "Without spin–orbit coupling, the gap in r²SCAN of a compound of Pb, Bi or Po can be far wider than the real one, as it is in PbTe and Bi₂Te₃.", "With spin–orbit coupling a gap in r²SCAN is usually too narrow, so it needn't be nearer the real one than the gap without."], "values": {"sites": {"Cs": {"Vzz_1e21_V_per_m2": -2.88, "asymmetry": 0.0, "Vzz_axis": "along c", "isotope": "133Cs", "quadrupole_coupling_size_MHz": 0.239, "highest_NQR_line_MHz": 0.051}, "Po": {"Vzz_1e21_V_per_m2": 6.99, "asymmetry": 0.0}, "F": {"Vzz_1e21_V_per_m2": 7.42, "asymmetry": 0.07}}}, "structure": {"cell": {"a": 6.562, "c": 4.989}, "sites": [["Cs", "2d", "1/3", "2/3", 0.2981], ["Po", "1a", 0, 0, 0], ["F", "6i", 0.1596, 0.8404, 0.7694]], "relaxed_in": "r²SCAN", "starting_structure": "a guess, made by putting other elements into another crystal's structure, with its cell estimated from like compounds, by learned potentials and a fit to DFT's volumes"}, "ground_state": {"method": "r²SCAN", "program": "dft", "energy_above_hull_meV_per_atom": 0, "magnetic_order": "none"}, "run_times": {"this_property": ["r²SCAN single point with electric field gradients (9 atoms, 243 k-points): 17 s on 4 vCPUs (Intel Xeon)."]}}